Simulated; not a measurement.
{"step": "Co(tmeda)Cl2* → Co(CH3N(CH2)CH2CH2N(CH3)CH3)Cl2* + H*", "covered_by": "Cl*, 12 in the cell, or 8.1 a nm²", "abbreviations": {"tmeda": "tetramethylethylenediamine, C6H16N2"}, "face": "CoSi₂(111)", "about": "Part of a network of reactions for the thermal atomic layer deposition of CoSi2 on itself. The slab was cut from the crystal at rev-vdW-DF2's lattice (a = 5.349 Å), and is 10.7 Å thick, with its lowest 50% of atoms held and Si outermost. In rev-vdW-DF2 it had the lowest surface energy of 18 endings of 9 low-index faces that aren't polar, each in its smallest cell, at chemical potentials midway between those of the film's equilibria with its two neighbouring solids. In rev-vdW-DF2's tests of this slab with Cl, CO and an adatom, a finer k-mesh than the energies' moved an energy of adsorption by up to 0.02 eV (1.6%), a wider cell (where the site was the same) by 0.01 eV (1.2%), and more held layers by 0.09 eV (7.5%), where the percentages are of those energies' mean size.", "method": "Plane-wave PAW DFT in our DFT code. rev-vdW-DF2 made the structures and vibrations, from starts that learned potentials proposed, and r²SCAN+rVV10, optB88-vdW and RPBE are single points on those structures. optB88-vdW is close kin to rev-vdW-DF2, so their agreement shows little. RPBE has no dispersion, so it binds large fragments too weakly, to the slab and to each other. A star marks what is adsorbed. Energies are electronic, with no zero-point energy unless they say so. PET-MAD ran with D3 dispersion. The slab is Co48Si96, with its lowest 72 atoms held, in a cell of 1.49 nm² by 32.5 Å, with a dipole correction. Its k-mesh is 2×2 shifted for structures and 3×3 shifted for energies, which are extrapolated from a Gaussian smearing of 0.2 eV. Each energy had a search for lower electronic states. rev-vdW-DF2's also tested for a magnet, and the other methods have spin only where it found one. In a bond or a structure the slab's atoms are marked (s) and the layer's (l), and z is from the slab's highest atom under the layer alone. Atoms count as bonded within 1.22 times the sum of their covalent radii plus 0.1 Å, and hollows of different stacking aren't told apart. Wavenumbers are with the slab held still, so by the reduced mass the stretch of a bond to one of its atoms is too low, by up to about half where that atom is much the lighter. The layer is held still too, so the stretch of a heavy atom's bond to one of its light atoms can be several times too low. The layer's copies are spectators, and whatever the equation names is added to them. Every structure has that same count, which stay whole on the slab but are arranged anew, and its energy is taken against the layer alone, as its own search arranged it, which needn't be the lowest way. What is added can squeeze the spectators into the rest of a small cell, which can cost more than on a wide face at this coverage. Only a metal atom that is added, bare or in a complex, may bond to spectators, and not if one of its ligands is their like. Any other bond to one counts as another species, and so as another step. Whether such a layer would form, or last at a process's temperature, isn't tested here. Each reactant and product is at its lowest found, in a cell of its own with the whole layer. But Co(tmeda)Cl2* was sought by landing the free molecule, so a lower form may lie behind a barrier. A path may pass through such a form, and the values still count from the given one.", "the_layer_alone_in_rev-vdW-DF2": {"copies_by_their_bonds": {"Cl to 1 Si": 12}, "it_rebuilds_the_face": "It moves atoms of the slab by up to about 0.9 Å."}, "search": "The learned potential PET-MAD began 18 scans and 40 guesses with the bonds half made, tried tops in 112 further arrangements of the spectators, and refined the lowest. A further search put DFT's top on the clean face among the spectators. Another search began from a low pose of Co(tmeda)Cl2* that DFT had relaxed. DFT tried only the lowest few paths, and a lower one may exist. Moves between sites, of the spectators too, are taken to be faster than the step.", "known_errors": ["Against 15 barriers of small molecules on Ru, Rh, Ir and NiAl, derived from measurements (three are those of functionals that match molecular beams, one of them RPBE), the mean absolute error was 0.41 eV (46% of the mean size) in rev-vdW-DF2, 0.50 (55%) in r²SCAN+rVV10, 0.35 (39%) in optB88-vdW and 0.16 (18%) in RPBE. On average rev-vdW-DF2 put the 7 from the gas 0.56 eV (77%) too low, the 5 splittings on the surface 0.29 eV (31%) too low and the 3 recombinations 0.28 eV (22%) too high. In rev-vdW-DF2, 29 differences between them of over 0.2 eV (0.87 on average) were 58% off, and 86% had the right sign. So rev-vdW-DF2 missed our pass mark (0.2 eV and 25%, with differences under 50% off and 85% right in sign). RPBE met it. Trends between faces are barely tested. No measured case had a halogen, a precursor or a large ligand, or was on Mo or a silicide.", "In all 26 whole reactions that were checked against tabulated enthalpies (of metal halides, carbonyls and RuO₄), all four methods put the way from the gaseous precursor to the film too far uphill, by a mean 1.6 to 1.9 eV a molecule (47% to 57% of the mean size). Their spread doesn't show this error, and how it's shared among the steps is unknown.", "That check is of clean faces. Among spectators only two values were checked, water's binding among O on Ru and CO's barrier to burning among O on Rh (with 0.44 of a layer, against the measured 0.5), and the mean absolute error was 0.18 eV (20% of the mean size) in rev-vdW-DF2, 0.33 (37%) in r²SCAN+rVV10, 0.18 (21%) in optB88-vdW and 0.27 (30%) in RPBE. These are too few for a pass.", "A lower arrangement may exist. A fragment that is no step's reactant has seldom had such a start.", "Of 161 random states and tops on covered faces, a search twice as long from another seed found one lower by over 0.1 eV for 29 (18%), by 1.12 eV at most, and only a higher one for 25. It found one for 1 of the 2 that had none.", "In 14 random cases with no spin in the narrower cells, VASP's r²SCAN+rVV10 gave the saddles' heights over their two ends within 0.008 eV of this program's on average (1.0% of their mean size), and 0.04 eV at worst."], "outcome": "The top is a saddle that was converged on DFT's forces, with a negative curvature along its mode. DFT relaxations from its two sides gave the structures before and after it. Those could stop at 0.05 eV/Å, so either may be a shelf and no true minimum.", "top_above_the_reactants_eV": {"covered": {"rev-vdW-DF2": 2.19, "r²SCAN+rVV10": 2.28, "optB88-vdW": 2.19, "RPBE": 3.08, "range": "0.89 eV, 37% of their mean size (0.09 eV without RPBE)"}, "clean": {"rev-vdW-DF2": 1.27, "r²SCAN+rVV10": 1.2, "optB88-vdW": 1.31, "RPBE": 1.08}}, "top_above_the_free_molecule_eV": {"covered": {"rev-vdW-DF2": 1.21, "r²SCAN+rVV10": 1.37, "optB88-vdW": 1.05, "RPBE": 2.95, "range": "1.90 eV, 116% of their mean size (0.32 eV without RPBE)", "signs": "agree"}, "clean": {"rev-vdW-DF2": -1.09, "r²SCAN+rVV10": -1.1, "optB88-vdW": -1.04, "RPBE": 0.78}}, "rise_of_the_top_from_the_clean_face_eV": {"rev-vdW-DF2": 2.3, "r²SCAN+rVV10": 2.46, "optB88-vdW": 2.09, "RPBE": 2.17, "range": "0.37 eV, 16% of their mean size (0.37 eV without RPBE)", "signs": "agree"}, "rates": {"about": "By transition-state theory, at kT/h over the highest in free energy of the top and the two sides, with no tunnelling, diffusion or count of equivalent paths. Where two fragments meet, a constant is per site, and is to be multiplied by both coverages. The adsorbate's atoms vibrate harmonically on a rigid slab, with imaginary modes and those under 50 cm⁻¹ raised to that, which understates the entropy of what is loosely bound. They leave out the layer's own vibrations and the entropy of its arrangements. The products apart have no energy here, so no rise to them is counted.", "°C": [200, 300, 400], "forward": {"rev-vdW-DF2_zero_point_change_to_the_top_eV": -0.15, "rev-vdW-DF2_prefactor_over_the_top_at_300_°C_per_s": "1.2e+12", "log10_rate_constant_per_s": {"rev-vdW-DF2": [-9.6, -5.8, -3.1], "r²SCAN+rVV10": [-10.6, -6.6, -3.8], "optB88-vdW": [-9.7, -5.8, -3.1], "RPBE": [-19.1, -13.6, -9.8], "range": [9.5, 7.8, 6.7], "range_without_RPBE": [1.0, 0.8, 0.7]}}, "from_the_gas": {"about": "Of an ideal gas that is trapped at every collision, and then either leaves or takes this step, on 15 sites a nm². It assumes a free way to where the path begins, which may be a ready hole in the layer, so the real chance may be orders of magnitude lower.", "collisions_per_site_and_s_at_10_Pa": [5100.0, 4700.0, 4300.0], "log10_chance_per_collision_if_the_way_in_is_free": {"rev-vdW-DF2": [-18.4, -16.1, -14.5], "r²SCAN+rVV10": [-20.0, -17.5, -15.7], "optB88-vdW": [-16.7, -14.7, -13.3], "RPBE": [-36.9, -31.4, -27.6], "range": [20.2, 16.7, 14.3], "range_without_RPBE": [3.3, 2.8, 2.4]}}}, "in_rev-vdW-DF2": {"apart": {"Co(tmeda)Cl2*": "it lies clear of the slab"}, "along_the_path": {"before": {"eV_against_the_top_on_the_structures_mesh": -1.77, "parting_C7–H8_Å": 1.1, "bonded": "it lies clear of the slab"}, "top": {"eV_against_the_top_on_the_structures_mesh": 0.0, "parting_C7–H8_Å": 1.6, "bonded": "H to 1 Si"}, "after": {"eV_against_the_top_on_the_structures_mesh": -0.71, "parting_C7–H8_Å": 2.86, "bonded": "H to 1 Si"}}, "at_the_top": {"bonds_to_the_slab_Å": {"H8–Si(s)": [1.69]}, "own_bonds_Å": {"Co1–N6": 2.12, "C2–N6": 1.48, "N6–C7": 1.38, "N6–C11": 1.49, "C11–C14": 1.52, "Co1–N17": 2.1, "C14–N17": 1.49, "N17–C18": 1.48, "N17–C22": 1.48, "Co1–Cl26": 2.17, "Co1–Cl27": 2.15}, "bader_charge_e": 0.2, "bader_charges_e": {"Co1": 1.02, "C2": 0.3, "N6": -1.06, "C7": 0.34, "C11": 0.29, "C14": 0.29, "N17": -0.96, "C18": 0.3, "C22": 0.3, "Cl26": -0.55, "Cl27": -0.53}, "work_function_eV": {"the_layer_alone": 5.96, "with_it": 5.22}, "moment_of_the_cell_μB": 2.94, "wavenumbers_cm-1": "950i 25 32 35 60 71 76 87 98 106 119 157 195 206 212 219 233 259 268 287 309 348 369 389 410 428 439 452 484 576 674 754 774 918 925 951 986 991 1021 1041 1073 1082 1101 1120 1143 1161 1203 1226 1234 1258 1262 1299 1344 1376 1396 1399 1419 1425 1428 1430 1435 1437 1448 1453 1454 1471 2921 2923 2938 2952 2975 3002 3018 3020 3028 3051 3055 3055 3062 3073 3170", "to_the_nearest_spectators_Å": ["H9–Cl(l) 2.35", "H5–Cl(l) 2.58", "H10–Cl(l) 2.62"], "structure_Å": "Co1 0.00 0.00 5.76; C2 0.63 -2.83 4.83; H3 1.66 -2.46 4.87; H4 0.37 -3.22 5.82; H5 0.54 -3.61 4.07; N6 -0.27 -1.70 4.53; C7 0.11 -0.83 3.53; H8 -0.15 -1.38 2.05; H9 -0.53 0.03 3.35; H10 1.19 -0.71 3.38; C11 -1.72 -2.02 4.67; H12 -1.82 -2.57 5.62; H13 -2.03 -2.69 3.85; C14 -2.57 -0.77 4.67; H15 -3.62 -1.04 4.86; H16 -2.56 -0.29 3.68; N17 -2.09 0.21 5.68; C18 -2.66 -0.09 7.01; H19 -2.40 -1.12 7.30; H20 -3.75 0.03 6.99; H21 -2.23 0.59 7.75; C22 -2.48 1.59 5.28; H23 -2.12 2.29 6.04; H24 -2.03 1.85 4.32; H25 -3.58 1.66 5.20; Cl26 0.57 -1.01 7.58; Cl27 1.00 1.84 5.30; Si(s) -0.54 -0.97 0.47; Cl(l) -1.55 0.75 1.35; Cl(l) -0.87 -4.35 2.04; Cl(l) 2.61 -2.44 2.02"}}, "notes": ["Co(tmeda)Cl2* is bound differently on the clean face (Co to 1 Co and 2 Si; N to 1 Si; Cl to 1 Si (×2)), so the two faces' values are of unlike states.", "The two faces' tops are bound in unlike ways, so their difference includes a change of path."], "doubts": ["Some of these results are doubtful; see the notes after them."], "notes_on_the_results": {"doubts": ["Co(tmeda)Cl2*, with the layer, moves an atom of the slab by about 0.95 Å, so it doesn't simply lie on the face as that was cut.", "In rev-vdW-DF2 2 of 6 starts of Co(tmeda)Cl2* on the clean face didn't stay as they were. The lowest of those became Co(tmeda)Cl* + Cl*, 0.12 eV above the given state, which may be short-lived.", "The top, with the layer, moves an atom of the slab by about 1.43 Å, so it doesn't simply lie on the face as that was cut."]}, "run_times": ["a search for a fragment's layers with the learned potential PET-MAD (168 atoms): 7,749 s on 16 vCPUs (AMD EPYC).", "anneals by molecular dynamics, and relaxations with a learned potential, and not DFT (156 atoms): 83 s on one shared H100.", "relaxations with a learned potential, and not DFT (156 atoms): 1 s on one shared H100.", "rev-vdW-DF2 relaxation of a slab in our DFT code, 5 runs (156 atoms): 94 to 358 s each on 16 vCPUs (AMD EPYC, Intel Xeon).", "rev-vdW-DF2 single point on a slab in our DFT code, with a search for lower electronic states, 3 runs (156 atoms): 71 to 871 s each on 16 vCPUs (AMD EPYC, Intel Xeon).", "a search for a fragment's poses with the learned potential PET-MAD (171 atoms): 2,163 s on 16 vCPUs (Intel Xeon).", "a search for a step's saddles with the learned potential PET-MAD, 5 runs (171 to 183 atoms): 2,045 to 6,967 s each on 16 vCPUs (AMD EPYC, Intel Xeon).", "a search for a fragment's poses among spectators with the learned potential PET-MAD (183 atoms): 1,728 s on 16 vCPUs (Intel Xeon).", "rev-vdW-DF2 search for a saddle and its ends in our DFT code, with the learned potential PET-MAD choosing the steps, 3 runs (183 atoms): 4,757 to 14,766 s each on 16 vCPUs (AMD EPYC, Intel Xeon).", "r²SCAN+rVV10 single point on a slab in our DFT code, with a search for lower electronic states (156 atoms): 331 s on 16 vCPUs (AMD EPYC).", "optB88-vdW single point on a slab in our DFT code, with a search for lower electronic states (156 atoms): 120 s on 16 vCPUs (AMD EPYC).", "RPBE single point on a slab in our DFT code, with a search for lower electronic states (156 atoms): 96 s on 16 vCPUs (AMD EPYC).", "rev-vdW-DF2 single point on a slab in our DFT code, with a search for lower electronic states (183 atoms): 755 s on 32 vCPUs (Intel Xeon).", "r²SCAN+rVV10 single point on a slab in our DFT code, with a search for lower electronic states (183 atoms): 950 s on 32 vCPUs (AMD EPYC).", "optB88-vdW single point on a slab in our DFT code, with a search for lower electronic states (183 atoms): 547 s on 32 vCPUs (Intel Xeon).", "RPBE single point on a slab in our DFT code, with a search for lower electronic states (183 atoms): 486 s on 32 vCPUs (Intel Xeon).", "rev-vdW-DF2 force constants of an adsorbate by finite differences in our DFT code, 5 runs (183 atoms): 2,654 to 3,953 s each on 16 vCPUs (Intel Xeon)."]}